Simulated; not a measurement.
{"formula": "GeSi2As3", "space_group": "C2/m", "property": "point defect", "of": {"defect": "As vacancy", "site": ["As", "4i", 0.3426, 0, 0.9507]}, "method": {"name": "DD-RSH-CAM supercell at one k-point, with the atoms held where r²SCAN+rVV10 left them after a search in PBEsol, and corrected for its size", "program": "VASP 6.6.1, with our DFT code for the band gap and the permittivities, our DFT code for the step to the valence-band top, and pydefect 0.10.1 for the correction", "known_error": "This sort of defect wasn't checked systematically, but donors' levels deeper than 0.1 eV were 0.4 eV from measured ones on average, and anion vacancies' 0.2 eV. Any check of this hybrid's levels against measurement, here or in the notes, used r²SCAN's step from the supercell's highest filled level to the valence-band top. None was repeated with the hybrid's own step, which is used here. That step is calculated in our DFT code, and is taken to be the same in VASP."}, "notes": ["Charges from +3 to −3 were calculated, in a supercell of 48 atoms whose images lie 9.8 Å apart. There, at one mean-value k-point, away from Γ, VASP relaxed 21 defect structures with PBEsol, and then, with r²SCAN+rVV10, the best at each charge that the defect held. A relaxation stops, often at its first step in the second functional, once it is predicted to gain under 4 meV more in the first or 8 meV in the second, and that gain is counted. One that runs out of steps may have up to 50 meV left. The size correction (after Kumagai and Oba) uses a static permittivity of 8.8 to 12.5 by axis. Of three sites it is on the one that is lowest at a charge of +1, by 0.34 and 0.59 eV in PBEsol. Its other charges were started only there, and on another site its levels may differ."], "caution": "Some of these results are doubtful; see the notes after them.", "values": {"host_band_gap_eV": 1.29, "stable_charges": [0, -1], "further_charges_may_be_stable": true, "transition_levels": [{"charges": "0/-1", "above_valence_band_eV": null, "below_conduction_band_eV": null}]}, "structure": {"cell": {"a": 16.132, "b": 3.707, "c": 9.63, "beta": 105.05}, "sites": [["Ge", "4i", 0.0682, 0, 0.0923], ["Si", "4i", 0.262, 0, 0.7066], ["Si", "4i", 0.3683, 0, 0.582], ["As", "4i", 0.0388, 0, 0.3325], ["As", "4i", 0.3344, 0, 0.3269], ["As", "4i", 0.3426, 0, 0.9507]], "relaxed_in": "r²SCAN+rVV10", "starting_structure": "a calculated one from the Open Quantum Materials Database"}, "ground_state": {"method": "r²SCAN+rVV10", "program": "our DFT code", "energy_above_hull_meV_per_atom": 0, "magnetic_order": "none"}, "notes_on_the_results": {"notes": ["VASP then ran DD-RSH-CAM on five of the defect's structures and on the perfect cell, with the atoms held. Those are the states that were stable in r²SCAN or might become so, and the hybrid hasn't tested any other charge. The valence-band top is the perfect cell's highest level, moved by DD-RSH-CAM's own step from its k-point to the true top, and the gap of 1.3 eV is DD-RSH-CAM's by our DFT code. The step from the perfect cell's highest filled level to the valence-band top is 0.33 eV, by two DD-RSH-CAM runs in our DFT code on r²SCAN+rVV10's structures: the perfect supercell at its one k-point, and the crystal's own cell on a k-mesh. Having only one k-point shifts that level, usually downwards through the exact exchange, and counting the step from it cancels that error. DD-RSH-CAM's share of exact exchange falls from 100% at short range to 10% at long range, which is the inverse of the crystal's electronic permittivity, and is half way between at 0.4 Å.", "A carrier is widely spread in the hybrid. In so small a cell its exchange with itself and the size correction then make its level too deep, so that isn't settled. In our tests such acceptors came out 0.15 to 0.35 eV deeper than measured.", "A charge of +1 isn't counted, since its last carriers are probably the band's own, which only so small a cell holds near the defect.", "As the Fermi level rises through the gap, the defect's charge seems to go from +1 to 0, then −1. (+1/0) isn't settled, and came out 0.01 eV above the valence-band top and 1.28 eV below the conduction-band bottom. (0/−1) isn't settled, and came out 0.34 eV above the valence-band top and 0.95 eV below the conduction-band bottom.", "Counting from the valence-band top, the study from r²SCAN+rVV10's energies, in HSE06's gap of 1.3 eV, has (0/−1) at 0.15 eV; (−1/−2) at 1.21 eV. That puts (0/−1) 1.10 eV and (−1/−2) 0.04 eV below HSE06's conduction-band bottom.", "At a charge of +1, its nearest Si (at first 2.37 Å away) moves about 0.2 Å inwards, and its 2 nearest Ge (at first 2.45 Å away) move about 0.25 Å inwards. At a charge of 0, with one unpaired electron and 41% of the atoms' spin on two Ge and one As, its nearest Si (at first 2.37 Å away) moves about 0.3 Å inwards, and its 2 nearest Ge (at first 2.45 Å away) move about 0.25 Å inwards, and one Ge and one Si have formed a bond of 2.76 Å. At a charge of −1, its nearest Si (at first 2.37 Å away) moves about 0.4 Å inwards, and its 2 nearest Ge (at first 2.45 Å away) move about 0.3 Å inwards, and 3 atoms have between them formed 2 Ge–Si bonds of 2.69 to 2.73 Å.", "At a charge of +1 and 0 a carrier has a wide orbital, which in so small a cell gains up to 0.17 eV too much by exchange with itself, so it may be bound that much less.", "The remaining notes are on the crystal's structure and ground state.", "At its size, the gap in r²SCAN+rVV10 is typically 20 to 40% too narrow, by our tests, and can be under half the real one."]}, "run_times": {"this_property": ["Our DFT code, r²SCAN DFPT permittivity and Born charges with their ground state (12 atoms, 96 k-points, further k-points of its own for the field's response): 91 s on 16 vCPUs (AMD EPYC).", "Our DFT code, RPA@r²SCAN dielectric matrix at one q-point with its ground state (12 atoms, 3 k-points, 1,160 empty bands, 150 eV screening cutoff): 19 s on 16 vCPUs (AMD EPYC).", "Our DFT code, DD-RSH-CAM single point (12 atoms, 60 k-points): 1.7 min on 16 vCPUs (AMD EPYC).", "Our DFT code, DD-RSH-CAM's screened stand-in single point with band energies (12 atoms, 60 k-points, bands at 4 k-points): 2.4 min on 16 vCPUs (AMD EPYC).", "Our DFT code, r²SCAN single point, 2 runs (12 atoms): 7 s (36 k-points) and 13 s (144 k-points) on 4 vCPUs (AMD EPYC).", "Our DFT code, r²SCAN single point with band energies (12 atoms, 36 k-points, bands at 90 k-points): 5 s on 16 vCPUs (AMD EPYC).", "Our DFT code, r²SCAN single point with band energies, 2 runs (12 atoms, 36 k-points): 13 s (bands at 32 k-points) and 16 s (bands at 45 k-points) on 4 vCPUs (AMD EPYC).", "Our DFT code, HSE06 single point with band energies (12 atoms, 60 k-points, bands at 4 k-points): 2.5 min on 16 vCPUs (AMD EPYC).", "Our DFT code, r²SCAN single point with band energies (12 atoms, 81 k-points, bands at 4 k-points): 12 s on 4 vCPUs (AMD EPYC).", "Our DFT code, r²SCAN DFPT Γ-point phonons, permittivity and Born charges with their ground state (12 atoms, 96 k-points, further k-points of its own for the field's response): 1.9 min on 16 vCPUs (AMD EPYC).", "pydefect, finite-size charge corrections, 27 runs: 2 to 4 s each on 4 vCPUs, summing to 61 s.", "Our DFT code, DD-RSH-CAM single point of the perfect supercell for the step to the valence-band top (48 atoms, 1 k-point): 16 s on 16 vCPUs (Intel Xeon).", "Our DFT code, DD-RSH-CAM single point with band edges for the step to the valence-band top (12 atoms, 84 k-points): 22 s on 16 vCPUs (Intel Xeon).", "Its runs, timed or not, include those on the perfect crystal, and the semilocal search for the defect's structures."]}}